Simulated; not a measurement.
{"material": "amorphous SiO₂/largely crystalline HfO₂ with an oxide layer of 50% Lu and 50% Y", "family": "dipole layers between amorphous silica and largely crystalline hafnia", "design": {"dopant": "Lu", "codopant": "Y", "share": 50}, "added_cations_1e14_per_cm2": {"Lu": 3.63, "Y": 3.63}, "method": "Learned potentials made this structure. NEP89 quenched the two films, and PET-MAD relaxed them, and then, with every mass set to 25 u, melted the middle of the stack at 5000 K, held it at 3200 K for 4.5 ps, cooled it to 1400 K in 9 ps and then to 100 K, and relaxed it. r²SCAN at 500 eV (PAW, Γ point, dipole correction) then relaxed it for up to 12 steps, towards 0.12 eV/Å. Atoms tagged 0 stayed where the potentials put them, and those tagged 2 moved as one body. The undoped stacks' and crystalline oxides' values were calculated beforehand in the DFT code, with the same PAW files. A threshold shift is the vacuum step of a blank, which is the same stack with a layer of HfO₂, less this stack's.", "check_against_measurements": "This method missed its check: for six elements, differences between mean shifts were 0.32 V off, where 0.25 was allowed and predicting no change gives 0.44. That supports a large change's direction, and not its size. The other quantities are unchecked. No measured shift was compared for Lu. Measured with Y alone, in other stacks: −0.14 V for 0.1 nm of its oxide, and −0.22 V for 0.7 nm (Zheng et al., IEEE Transactions on Electron Devices, 2022).", "limits": "There is no silicon channel, gate metal or fixed charge, and the layer was put at the interface by hand. The potentials have no explicit long-range electrostatics. PET-MAD's energies favour large dipoles more than r²SCAN's do, so it probably exaggerates differences between layers. The slab's free faces can set its gap. The melt's height is fixed by an assumed volume for each oxide, which the added thickness mostly repeats.", "note": "This is one small glass. Its step scatters from glass to glass by 0.6 to 1.2 V, depending on the layer, so only the mean of many is a prediction. A state's shares are as the DFT code divides it among the atoms, and another division would give other shares.", "zero_of_the_shifts": "The blank only adds HfO₂ to HfO₂, which should shift nothing, yet its vacuum step lies 0.26 ± 0.05 V from that of the stack with no layer, for an unknown cause. So the zero of these shifts is unsure by about that much, and those from the blank were mostly more negative than the measured ones.", "threshold_shift_of_all_cells_V": {"mean": -0.373, "standard_error": 0.077, "cells": 128, "mean_from_the_stack_with_no_layer": -0.108}, "r2SCAN": {"vacuum_step_hafnia_less_silica_eV": -2.082, "slab_gap_eV": 3.627, "highest_filled_state_shares": {"Si": 0.0, "O": 0.91, "Hf": 0.02, "Y": 0.01, "Lu": 0.06}, "lowest_empty_state_shares": {"Si": 0.0, "O": 0.4, "Hf": 0.6, "Y": 0.0, "Lu": 0.0}, "threshold_shift_V": 0.538, "largest_force_left_eV_per_angstrom": 0.152, "dopants": {"Lu": {"effective_coordination_number": 5.43, "oxygen_bond_angstrom": 2.207, "share_of_its_oxygens_on_Si": 0.25, "share_of_its_oxygens_on_Hf": 0.7}, "Y": {"effective_coordination_number": 4.47, "oxygen_bond_angstrom": 2.213, "share_of_its_oxygens_on_Si": 0.25, "share_of_its_oxygens_on_Hf": 0.62}}, "Si_O_Si_bridges": 44, "oxygens_on_one_Si": 8, "O_O_bonds": 0}, "structure_from_the_learned_potentials": {"cell_angstrom": [10.5, 10.5, 29.0], "elements": "Si O Si Si Si O O O O Si O O Si O O O O O Si O O Si O O Si Si O Si O Si O O O O Si O O Si O Si O O O Si Si O Si Si Si O Si O O O Si O O O O O O O O Si O O O O O Si O O Hf O Hf O O O O O O Hf O O O Hf Hf O Hf O O Hf Hf Hf O O Hf O Hf O O Hf Hf Hf O Hf O O O Hf O O Hf Hf Hf O O O O O O Hf O O Hf O O O O O O O O O O Hf O O Hf Hf O O O O O O O Y Lu Y O O O O Y Lu O O Lu Lu Y O O O", "tags": "00001001110001000001110011011001110110111000011011000011100110111100100022121212221221212222211121112112212222112212212112211122222111111211111111111111111111111111", "positions_angstrom": [[8.664, 9.329, 6.29], [10.185, 8.838, 6.229], [7.684, 6.596, 6.143], [7.259, 2.282, 8.569], [6.368, 10.023, 14.335], [2.057, 10.131, 6.211], [5.978, 1.662, 7.775], [2.121, 6.074, 11.492], [4.066, 7.651, 11.939], [2.768, 2.353, 9.15], [9.453, 3.037, 5.296], [3.985, 9.291, 7.686], [4.941, 5.082, 6.316], [0.015, 0.042, 9.674], [10.035, 4.465, 7.545], [1.264, 8.725, 8.275], [8.048, 9.364, 7.81], [1.68, 3.224, 8.342], [7.469, 8.053, 8.609], [3.22, 9.918, 12.718], [3.515, 7.308, 9.418], [1.942, 10.223, 13.712], [6.226, 5.941, 5.8], [8.746, 0.332, 5.679], [5.218, 4.395, 9.327], [2.844, 7.384, 10.89], [8.416, 2.32, 7.453], [9.301, 0.772, 10.521], [4.102, 3.192, 9.394], [5.539, 1.998, 6.229], [4.389, 0.881, 5.959], [10.141, 5.464, 12.522], [10.024, 8.064, 10.346], [8.03, 1.43, 9.754], [3.386, 0.126, 7.0], [2.161, 1.822, 10.564], [0.442, 4.836, 10.002], [2.026, 5.938, 6.163], [7.99, 10.066, 14.536], [4.492, 9.237, 11.973], [6.709, 3.675, 9.166], [6.88, 1.986, 5.306], [7.811, 8.13, 5.542], [4.512, 8.522, 8.987], [0.859, 4.606, 8.459], [10.09, 1.93, 11.393], [1.173, 2.105, 11.793], [1.22, 8.806, 6.653], [0.833, 5.077, 11.561], [5.142, 5.138, 10.733], [9.922, 4.499, 5.916], [8.8, 5.603, 5.521], [1.813, 5.718, 7.764], [5.887, 7.891, 8.469], [8.719, 8.476, 11.272], [1.426, 3.664, 12.265], [5.832, 9.589, 12.835], [4.932, 5.23, 7.92], [3.539, 5.602, 5.698], [1.872, 8.701, 10.786], [1.527, 1.249, 13.122], [0.9, 5.006, 5.4], [4.689, 9.506, 10.344], [0.668, 9.035, 9.739], [5.617, 0.893, 14.852], [8.743, 10.108, 11.492], [4.967, 3.49, 6.005], [1.839, 7.519, 5.91], [0.576, 9.349, 13.905], [8.409, 1.913, 5.882], [7.998, 6.759, 7.757], [3.024, 1.074, 8.244], [6.317, 5.356, 22.178], [7.429, 3.606, 21.888], [4.922, 10.454, 19.618], [10.15, 0.104, 21.69], [3.895, 3.609, 14.085], [7.759, 1.857, 23.702], [7.98, 3.835, 18.275], [4.95, 1.854, 23.654], [10.149, 3.599, 21.686], [3.653, 0.104, 23.277], [0.419, 3.411, 18.073], [2.18, 0.103, 21.885], [7.43, 0.109, 21.888], [4.919, 7.079, 15.994], [1.065, 1.854, 22.167], [3.041, 3.314, 19.112], [1.067, 8.854, 22.17], [2.508, 8.855, 23.699], [2.508, 1.856, 23.693], [8.905, 3.604, 23.275], [1.067, 5.352, 22.168], [9.615, 3.857, 19.505], [8.966, 5.882, 19.005], [6.05, 0.033, 17.91], [6.318, 8.858, 22.176], [5.984, 5.345, 16.203], [10.264, 7.199, 19.614], [0.75, 5.354, 20.029], [4.901, 0.107, 21.694], [5.072, 7.082, 19.532], [1.886, 1.918, 18.255], [8.904, 0.106, 23.277], [7.761, 5.355, 23.704], [2.004, 3.342, 14.84], [10.202, 1.855, 23.646], [4.951, 5.355, 23.652], [2.179, 7.104, 21.886], [6.314, 1.857, 22.177], [5.499, 2.909, 17.608], [7.569, 8.105, 10.203], [3.653, 7.103, 23.278], [3.651, 3.604, 23.277], [9.969, 0.209, 19.517], [10.148, 7.103, 21.686], [4.951, 8.854, 23.649], [3.691, 8.668, 19.644], [2.508, 5.354, 23.698], [8.994, 5.832, 15.295], [5.868, 1.858, 19.948], [8.907, 7.104, 23.278], [7.761, 8.86, 23.703], [0.814, 0.08, 17.916], [4.933, 3.75, 19.344], [2.581, 2.284, 16.404], [4.9, 7.104, 21.693], [10.203, 5.352, 23.643], [4.9, 3.604, 21.694], [2.18, 3.606, 21.881], [10.203, 8.849, 23.646], [8.932, 8.848, 19.451], [0.924, 8.991, 20.054], [6.227, 8.91, 20.012], [10.405, 2.778, 14.747], [7.54, 9.025, 18.013], [1.1, 7.279, 18.076], [7.429, 7.108, 21.893], [7.325, 1.962, 18.044], [2.178, 8.987, 18.325], [4.453, 6.544, 14.273], [8.79, 1.896, 19.649], [3.998, 5.724, 18.527], [8.521, 8.035, 16.661], [8.505, 7.757, 12.661], [3.528, 8.376, 16.918], [6.72, 4.127, 13.64], [9.4, 7.946, 14.538], [7.862, 5.81, 17.093], [8.932, 4.291, 13.895], [8.658, 0.313, 17.661], [2.538, 10.418, 15.176], [5.75, 8.908, 15.428], [7.74, 2.314, 16.048], [9.36, 1.014, 15.55], [4.245, 10.484, 16.263], [0.915, 1.632, 20.062], [6.247, 7.387, 17.892], [4.956, 5.087, 12.845], [5.731, 3.242, 15.329], [1.936, 5.177, 17.952], [6.038, 5.35, 20.077], [1.883, 4.962, 15.83], [3.374, 0.388, 18.358]]}, "structure_after_r2SCAN": {"cell_angstrom": [10.5, 10.5, 29.0], "elements": "Si O Si Si Si O O O O Si O O Si O O O O O Si O O Si O O Si Si O Si O Si O O O O Si O O Si O Si O O O Si Si O Si Si Si O Si O O O Si O O O O O O O O Si O O O O O Si O O Hf O Hf O O O O O O Hf O O O Hf Hf O Hf O O Hf Hf Hf O O Hf O Hf O O Hf Hf Hf O Hf O O O Hf O O Hf Hf Hf O O O O O O Hf O O Hf O O O O O O O O O O Hf O O Hf Hf O O O O O O O Y Lu Y O O O O Y Lu O O Lu Lu Y O O O", "tags": "00001001110001000001110011011001110110111000011011000011100110111100100022121212221221212222211121112112212222112212212112211122222111111211111111111111111111111111", "positions_angstrom": [[8.664, 9.329, 6.29], [10.185, 8.838, 6.229], [7.684, 6.596, 6.143], [7.259, 2.282, 8.569], [6.594, 10.371, 14.0], [2.057, 10.131, 6.211], [5.978, 1.662, 7.775], [2.201, 6.176, 11.487], [4.173, 7.787, 11.838], [2.793, 2.364, 9.133], [9.453, 3.037, 5.296], [3.985, 9.291, 7.686], [4.941, 5.082, 6.316], [0.038, 0.09, 9.627], [10.035, 4.465, 7.545], [1.264, 8.725, 8.275], [8.048, 9.364, 7.81], [1.68, 3.224, 8.342], [7.469, 8.053, 8.609], [3.414, 10.044, 12.766], [3.488, 7.344, 9.4], [2.089, 10.348, 13.688], [6.226, 5.941, 5.8], [8.746, 0.332, 5.679], [5.232, 4.411, 9.301], [2.871, 7.499, 10.874], [8.416, 2.32, 7.453], [9.34, 0.81, 10.496], [4.112, 3.214, 9.416], [5.539, 1.998, 6.229], [4.389, 0.881, 5.959], [10.288, 5.629, 12.522], [10.074, 8.107, 10.362], [8.061, 1.482, 9.767], [3.386, 0.126, 7.0], [2.201, 1.802, 10.54], [0.457, 4.918, 9.986], [2.026, 5.938, 6.163], [8.188, 10.489, 14.203], [4.605, 9.386, 11.873], [6.709, 3.675, 9.162], [6.88, 1.986, 5.306], [7.811, 8.13, 5.542], [4.512, 8.522, 8.987], [0.859, 4.606, 8.459], [10.155, 1.926, 11.413], [1.237, 2.15, 11.755], [1.22, 8.806, 6.653], [0.906, 5.193, 11.51], [5.168, 5.298, 10.607], [9.922, 4.499, 5.916], [8.8, 5.603, 5.521], [1.813, 5.718, 7.764], [5.887, 7.891, 8.469], [8.745, 8.513, 11.25], [1.51, 3.742, 12.127], [6.014, 9.782, 12.564], [4.932, 5.23, 7.92], [3.539, 5.602, 5.698], [1.914, 8.822, 10.795], [1.717, 1.385, 13.109], [0.9, 5.006, 5.4], [4.69, 9.611, 10.247], [0.693, 9.092, 9.729], [5.803, 1.287, 14.36], [8.77, 10.137, 11.433], [4.967, 3.49, 6.005], [1.839, 7.519, 5.91], [0.704, 9.532, 13.706], [8.409, 1.913, 5.882], [7.998, 6.759, 7.757], [3.024, 1.074, 8.244], [6.47, 5.999, 21.597], [7.582, 4.249, 21.306], [5.009, 11.056, 19.094], [10.303, 0.747, 21.109], [4.064, 4.044, 13.671], [7.912, 2.5, 23.12], [8.03, 4.379, 17.899], [5.103, 2.497, 23.072], [10.302, 4.242, 21.105], [3.806, 0.746, 22.696], [0.566, 4.037, 17.534], [2.334, 0.746, 21.304], [7.583, 0.751, 21.307], [5.065, 7.467, 15.772], [1.218, 2.496, 21.586], [3.241, 4.011, 18.454], [1.22, 9.496, 21.588], [2.662, 9.497, 23.118], [2.661, 2.499, 23.112], [9.058, 4.246, 22.694], [1.22, 5.995, 21.587], [9.785, 4.414, 19.004], [9.089, 6.394, 18.716], [6.195, 0.63, 17.412], [6.471, 9.501, 21.595], [6.195, 5.792, 15.761], [10.394, 7.821, 19.011], [0.978, 6.03, 19.452], [5.054, 0.749, 21.112], [5.049, 7.789, 18.939], [2.034, 2.575, 17.676], [9.057, 0.749, 22.695], [7.914, 5.998, 23.123], [2.162, 3.732, 14.366], [10.356, 2.497, 23.065], [5.104, 5.998, 23.071], [2.332, 7.746, 21.305], [6.468, 2.5, 21.596], [5.656, 3.36, 17.05], [7.599, 8.092, 10.2], [3.806, 7.746, 22.697], [3.804, 4.246, 22.696], [10.118, 0.794, 18.966], [10.301, 7.745, 21.105], [5.104, 9.496, 23.068], [3.708, 9.379, 19.286], [2.661, 5.996, 23.117], [9.244, 6.058, 15.223], [6.013, 2.473, 19.423], [9.06, 7.747, 22.696], [7.914, 9.503, 23.122], [0.889, 0.775, 17.31], [5.149, 4.296, 18.772], [2.872, 2.589, 15.82], [5.053, 7.747, 21.112], [10.356, 5.995, 23.062], [5.053, 4.247, 21.113], [2.333, 4.248, 21.3], [10.356, 9.492, 23.064], [9.04, 9.444, 19.002], [1.056, 9.634, 19.444], [6.317, 9.509, 19.441], [10.627, 3.05, 14.453], [7.665, 9.554, 17.538], [1.236, 7.946, 17.445], [7.582, 7.75, 21.312], [7.505, 2.49, 17.496], [2.31, 9.664, 17.717], [4.253, 6.964, 14.186], [8.957, 2.467, 19.12], [4.137, 6.495, 17.663], [8.822, 8.463, 16.386], [8.515, 7.838, 12.661], [4.036, 9.001, 16.854], [6.856, 4.597, 13.317], [9.716, 8.022, 14.372], [7.942, 6.291, 16.839], [8.992, 4.494, 13.865], [8.786, 0.814, 17.208], [2.55, 10.408, 15.234], [5.986, 9.346, 15.153], [8.003, 2.814, 15.545], [9.671, 1.267, 15.173], [4.473, 11.023, 15.869], [1.082, 2.274, 19.49], [6.496, 7.87, 17.51], [5.078, 5.653, 12.655], [5.855, 3.597, 14.849], [2.06, 5.829, 17.373], [6.008, 6.003, 19.485], [1.936, 5.343, 15.322], [3.474, 1.044, 17.897]]}, "run_times": ["melt and quench of 2 cells with the learned potential PET-MAD, 64 runs (164 atoms): 2,047 to 5,212 s each on 4 vCPUs (AMD EPYC, Intel Xeon).", "r²SCAN relaxation, 128 runs (164 atoms): 135 to 1,045 s each on 16 vCPUs (AMD EPYC, Intel Xeon).", "HSE06 single point, 4 runs (164 atoms): 810 to 1,024 s each on 16 vCPUs (Intel Xeon)."]}